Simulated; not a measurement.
{"formula": "Ba2Ni2Si", "space_group": "R-3m", "property": "magnetic ground state among collinear orders", "method": {"name": "r²SCAN+rVV10", "program": "dft", "known_error": "On metals of V to Ni other than oxides and halides in our tests, it told rightly whether a magnet has a net moment or is an antiferromagnet in 82 of 96, made strong magnets' net moments 14% too large on average, and gave moments to 13 of 22 that have no magnetic order. Its competing phases and elements may have used one too. Put on one zero, their energies agreed within 0.13 meV per atom in nine of ten, but about one magnetic run in fifty ended in another state."}, "notes": ["The moments are spins alone, and a site's is that within a sphere whose radius is about 0.4 of its atom's shortest bond.", "The polarisation is averaged over about 0.1 eV.", "r²SCAN+rVV10 can give a metal moments that are too large, or that the real one lacks, and can choose the wrong order."], "caution": "Some of these results are doubtful; see the notes after them.", "values": {"magnetic_order": "ferromagnetic", "kind_of_order_is_decided_in_this_method": false, "net_moment_μB_per_formula_unit": 0.95, "magnetisation_T": 0.085, "site_moments_μB": {"Ba": 0.06, "Ni": 0.08}, "spin_polarisation_at_fermi_level_percent": 13, "list_of_orders": [{"order": "parallel spins", "energy_meV_per_magnetic_atom": 0}, {"order": "no moments", "energy_meV_per_magnetic_atom": 29}]}, "structure": {"cell": {"a": 4.054, "c": 27.666}, "sites": [["Ba", "6c", 0, 0, 0.4278], ["Ni", "6c", 0, 0, 0.3184], ["Si", "3a", 0, 0, 0]], "relaxed_in": "r²SCAN+rVV10", "starting_structure": "a calculated one from the Alexandria database"}, "ground_state": {"method": "r²SCAN+rVV10", "program": "dft", "energy_above_hull_meV_per_atom": 21}, "notes_on_the_results": {"notes": ["By their coarse meshes of k-points, the list's energies can be several meV off.", "The magnetic order is undecided, since a rougher run with opposed spins, which are slight within the atomic spheres, ended near or below parallel spins and wasn't followed up. The values are for the lowest of the other states.", "No state is clearly lower than this one, of those found from six collinear starts. The list's distances and energies, per Ni, are from rougher runs with fewer k-points, on the structure relaxed from parallel spins. With the two compared states relaxed and with the full k-points, the best other state lies 26 meV per Ni higher. Most of the moment lies outside the spheres of the atoms that count as magnetic, so these energies aren't couplings between those atoms' spins. One rougher run, whose opposed spins are slight within the atomic spheres, ended 2.7 meV per Ni above parallel spins, and isn't counted among the other states. So parallel spins may lead by less or not at all."]}}